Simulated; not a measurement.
{"formula": "BaCuIn3", "space_group": "I4mm", "property": "phonon-limited electrical resistivity", "method": {"name": "Harmonic phonons and their coupling to the electrons by linear response in r²SCAN, without spin–orbit coupling, and then the Boltzmann equation, whose result our own script scales to the converged plasma energy", "program": "dft", "known_error": "In our tests it gave 0.35 to 1.6 times the measured resistivities of 37 compounds, and typically 0.85 times."}, "notes": ["The mesh of phonons stands for a supercell 12 Å wide. The electrons' smearing of 0.4 eV, with which the phonons were calculated, can hide a weak charge-density wave. For the sums over the Fermi surface, the phonons and their coupling were interpolated onto a much denser mesh.", "The resistivity that is given without an axis is the inverse of the conductivity's mean over directions, the mean free path is a mean too, and the plasma energy a root mean square.", "In our tests on 20 superconductors, λ in r²SCAN was typically 1.5 times the value inferred from experiment."], "caution": "Some of these results are doubtful; see the notes after them.", "values": {"resistivity_300K_microohm_cm": 15, "resistivity_by_axis_300K_microohm_cm": {"a": 14, "c": 20}, "resistivity_rise_300K_percent_per_K": 0.34, "resistivity_77K_microohm_cm": 3.3, "resistivity_of_8nm_wire_along_best_of_three_axes_300K_microohm_cm": 30, "current_weighted_mean_free_path_300K_nm": 10, "drude_lifetime_300K_fs": 11, "electronic_thermal_conductivity_by_wiedemann_franz_300K_W_per_m_K": 47, "plasma_energy_eV": 5.4, "plasma_energy_by_axis_eV": {"a": 5.6, "c": 4.8}, "root_mean_square_fermi_speed_1e6_m_per_s": 0.87, "states_of_both_spins_at_fermi_level_per_eV_per_atom": 0.39, "electron_phonon_coupling_lambda": 0.39, "transport_electron_phonon_coupling": 0.37, "phonon_energy_below_which_half_of_the_transport_coupling_lies_meV": 9.9, "phonon_energy_below_which_half_of_the_resistivity_at_77K_lies_meV": 9.1}, "structure": {"cell": {"a": 4.729, "c": 11.813}, "sites": [["Ba", "2a", 0, 0, 0], ["Cu", "2a", 0, 0, 0.375], ["In", "2a", 0, 0, 0.6002], ["In", "4b", 0, 0.5, 0.262]], "relaxed_in": "r²SCAN", "starting_structure": "a calculated one, made by putting other elements into a structure from the Materials Project or the Crystallography Open Database and relaxing it with the learned potential PET-OMat"}, "ground_state": {"method": "r²SCAN", "program": "dft", "energy_above_hull_meV_per_atom": 36, "magnetic_order": "none"}, "notes_on_the_results": {"notes": ["In μΩ cm, the resistivity is 1207 times the transport coupling, λ_tr, over the square of the plasma energy in eV, times 0.98 for how fully 300 K excites the phonons, and times 1.00 for the rest: the current favours the states that scatter least, and the bands change within kT of the Fermi level. The rise with temperature and the value at 77 K are by Ziman's formula, which at 77 K lay 10 to 80% above the full Boltzmann equation in our tests.", "The wire is a square one along a, the best of three directions at right angles, whose walls scatter every electron diffusely. Wires in other directions may differ: in our two tests on cubic metals, they gave up to 7% more in NiAl, and about twice as much in ReO₃.", "The mean free path isn't scaled to the converged plasma energy, and its convergence with the mesh for the Fermi surface wasn't checked. With an eighth of the points on the mesh for the Fermi surface, the resistivity comes out within 1%, and the wire's differs by under 1%. The full mesh's density of states is within 3% of the converged one. The phonons' own mesh wasn't refined. The phonons were calculated directly at none of the wavevectors that would double the primitive cell, so an instability there could be missed."]}, "run_times": {"this_property": ["r²SCAN single point, 2 runs (5 atoms): 6 s (75 k-points) and 22 s (864 k-points) on 4 vCPUs (Intel Xeon).", "r²SCAN relaxation (5 atoms, 288 k-points, 5 steps): 25 s on 4 vCPUs (Intel Xeon).", "r²SCAN DFPT electron–phonon coupling with its ground state, Boltzmann resistivity and Eliashberg equations (5 atoms, 243 k-points, 9-point q-mesh, 9,000-point fine k- and q-mesh): 38 min on 16 vCPUs (Intel Xeon).", "Together these used 10 vCPU-hours."]}}